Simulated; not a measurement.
{"formula": "HfOS", "space_group": "P2_13", "property": "large polarons", "method": {"name": "r²SCAN, by Fröhlich's model and Feynman's solution of it, from the band masses, the Born charges and the vibrations at Γ", "program": "dft", "known_error": "In our tests on six simple semiconductors and halides, the electrons' coupling lay within 20% of the value that follows from measurements in five (listed by Devreese, arXiv:cond-mat/0004497) and was half of it in CuCl (whose measured phonon we took from memory), and holes, edges of d or f bands and compounds of Pb, Bi or Po weren't tested."}, "notes": ["Spin–orbit coupling is left out. Where an edge is made of the levels of Hf, other than s levels, it can change that carrier's mass severalfold, and the other values change with the mass.", "Masses are in electron masses, at the polar phonons' energy from each band edge, and α is the Fröhlich coupling. The model leaves out short-range forces, which can trap a carrier whatever its α.", "Here k is in the reciprocal vectors of the cell that is given.", "The remaining notes are on the crystal's structure and ground state.", "The gap in r²SCAN is typically 20 to 30% too narrow, by our tests.", "With spin–orbit coupling a gap in r²SCAN is usually too narrow, so it needn't be nearer the real one than the gap without."], "caution": "The crystal's structure or ground state is in some doubt; see the notes after the results.", "structure": {"cell": {"a": 5.681}, "sites": [["Hf", "4a", 0.32, 0.32, 0.32], ["O", "4a", 0.9048, 0.9048, 0.9048], ["S", "4a", 0.5812, 0.5812, 0.5812]], "relaxed_in": "r²SCAN", "starting_structure": "a calculated one from the Materials Project"}, "values": {"electron_frohlich_coupling": 1.42, "electron_polaron_binding_meV": 82, "electron_polaron_mass_m_e": 1.7, "hole_frohlich_coupling": 1.38, "hole_polaron_binding_meV": 79, "hole_polaron_mass_m_e": 1.6, "mean_longitudinal_polar_phonon_meV": 57}, "ground_state": {"method": "r²SCAN", "program": "dft", "energy_above_hull_meV_per_atom": 0, "magnetic_order": "none"}, "notes_on_the_results": {"notes": ["ε∞ is 6.52 and ε₀ is 15.4, and 1/ε∞ − 1/ε₀, as a mean over directions, is 0.0882. The longitudinal polar modes that screen most lie between 41 and 78 meV.", "Electrons, at a point near k = (0.4, 0.4, 0.4): the conductivity mass is 1.3, and α uses ⟨√m⟩² = 1.0. Summed over the polar modes, α is 1.42, and with a mean phonon of 57 meV the length √(ħ/2mω) is 8.0 Å. The polaron is bound by 82.1 meV, and its mass is 1.7.", "Holes, at Γ: the conductivity mass is 1.3, and α uses ⟨√m⟩² = 0.98, over 3 bands. Summed over the polar modes, α is 1.38, and with a mean phonon of 57 meV the length √(ħ/2mω) is 8.3 Å. The polaron is bound by 79.4 meV, and its mass is 1.6. By direction and band, the masses run from about 0.30 to 2.3 or more, so one mass stands for them only roughly.", "Each band within 0.12 eV of an edge is calculated out to 0.4 Å⁻¹ from it, and interpolated smoothly between the calculated directions. The conductivity mass is from the carriers' mean squared speed in those bands, by Boltzmann's weights. Their kT is set to two fifths of the phonons' energy, so that a parabolic band's current would be carried at that energy.", "For the coupling and the range of masses, a band is taken as a parabola in each direction, which understates α and the polaron's mass where it flattens further out. Where it doesn't reach the phonons' energy, the parabola is fitted where it comes nearest to that, and is rough. In the coupling, a split-off band counts by its Boltzmann factor at 300 K, or is left out if it's over 0.04 eV away and flat in some direction. A polaron's mass is the conductivity mass times the factor that Feynman's whole solution gives for the ellipsoid that best fits its band.", "The remaining notes are on the crystal's structure and ground state.", "Learned potentials relaxed some other structures of this formula and put them higher, and DFT didn't calculate them, so one may still be lower."]}, "run_times": {"this_property": ["r²SCAN DFPT Γ-point phonons, permittivity and Born charges with their ground state (12 atoms, 54 k-points, 54-point k-mesh for the density and further k-points of its own for the field's response): 19 s on 16 vCPUs (AMD EPYC).", "r²SCAN single point with band energies (12 atoms, 54 k-points, bands at 133 k-points): 12 s on 16 vCPUs (AMD EPYC).", "r²SCAN single point with band energies (12 atoms, 54 k-points, bands at 56 k-points): 17 s on 4 vCPUs (AMD EPYC).", "Together these used 9.4 vCPU-minutes."]}}